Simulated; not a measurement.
{"title": "Dissociative adsorption, on bare RuO₂(110): MeOH dissociates at a bond to H", "sort": "dissociative adsorption", "process": "Steps of this sort occur in chemical vapour and atomic layer deposition. These molecules and this surface are one of many combinations that were calculated for comparison, and need not be a working process.", "equation": "MeOH → OMe* + H*", "notation": "A star marks what is bound to the surface.", "surface": "bare RuO₂(110)", "molecules": ["MeOH, methanol"], "series": [{"series": "on several surfaces: MeOH dissociates at a bond to H", "what_changes": "the surface", "here": "bare RuO₂(110)"}, {"series": "on bare RuO₂(110): HY dissociates at a bond to H", "what_changes": "the molecule HY", "here": "MeOH"}], "method": {"slab": "The slab was cut from the bulk crystal, with 3 trilayers. The lowest is held at the bulk's places. The cell has r²SCAN+rVV10's own lattice constants. For this record DFT relaxed all but the 36 held atoms of the slab's 108 (Ru₃₆O₇₂), in a periodic cell of 11.25 by 11.25 Å at 112° (1.18 nm²) that is 25 Å high.", "dft": "Plane-wave PAW DFT in our DFT code, with a cutoff of 540 eV (around which the plane waves fade out), a 3×3 mesh of k-points centred on Γ, Gaussian smearing of 0.2 eV and a dipole correction. Each gas is one molecule in a box, at the same cutoff. Structures were converged on r²SCAN+rVV10's own forces, to 0.03 eV/Å unless a doubt says otherwise, by our optimiser, in which a learned potential only chooses the next point. Each energy is then a single point with a search for lower electronic states, magnetic ones included. That search keeps the metal's magnetic order.", "search": "Paths were searched with the potential PET-MAD (PET-MAD-S 1.6, learned from r²SCAN without spin), with D3(BJ) added. From 4 choices of reacting atoms it relaxed 205 poses with the bonds half made, tried to climb from 32 of them to saddles, and drove the bonds from 20 other starts, and found 43 paths, repeats included. The choices were of these sorts: with the molecule's H brought to an O atom bonded to two Ru, and its O to a Ru atom bonded to five O; with the molecule's H brought to an O atom bonded to three Ru, and its O to a Ru atom bonded to five O; over one Ru atom; with the molecule's H brought to a Ru atom bonded to five O, and its O to a Ru atom bonded to five O. A second learned potential made 154 further searches for saddles and relaxed 200 poses of the adsorbed gas. 5 of the lowest paths were then tried in DFT. The record gives one that runs downhill from the gas if there is one, and otherwise the lowest, preferring those without side reactions. Each saddle has a negative curvature in DFT, and was followed down on both sides. A lower path, or another reaction altogether, may exist. Any barrier between the gas and the path's start wasn't searched for in DFT.", "zero_point_terms": "They are harmonic, from the vibrations of 15 atoms at and around the reacting bonds, with all the others held. Each is for r²SCAN+rVV10's own states, and needn't suit a method whose value is between others.", "warnings": "The optimiser's points go through the program's interface for dynamics, which can warn of a trajectory's energy whenever the search jumps to an unrelated structure. A real change of electronic state at a given structure shows against its single point, and is then listed as a doubt."}, "known_errors": ["This sort of step missed our check against measurements. Against 10 barriers from the gas to the dissociation of H₂, CH₄ and NH₃ on elemental metals, derived from experiments, r²SCAN+rVV10 was off by 0.34 eV on average (55% of their mean size), and too low in 9. Of 24 differences over 0.3 eV between those cases, r²SCAN+rVV10 had the right sign in 24, and was off by 0.26 eV (35%) on average. Most of the references are for a rigid face, where ours relaxes. That of H₂ on Ru is on the way in from the gas, where ours is a later saddle. No precursor was checked.", "In 97 random steps of this kind, searched with one potential, a second search with twice the tries found a path more than 0.1 eV lower, or one with no barrier, in 16, where barriers averaged 0.9 eV. Three slower ones hadn't ended, and neither search can find a mechanism that wasn't among its routes.", "On our structures, mostly of non-metals, VASP's single points repeated 133 of r²SCAN+rVV10's barriers to 0.008 eV on average (1% of their mean size), and 159 reaction energies to 0.012 eV (1%). A finer k-mesh moved such values by under 0.01 eV on average (under 1%), and by 0.17 eV at most.", "Energies are electronic ones, extrapolated to no smearing, with no zero-point, thermal or entropy terms and no spin–orbit coupling. They hold for this slab and coverage, and the slab's size wasn't varied for this case."], "reacting_bonds": {"site_and_mechanism": "with the molecule's H brought to an O atom bonded to two Ru, and its O to a Ru atom bonded to five O", "bonds_to_break": ["H114–O110"], "pairs_that_the_search_drew_together": ["H114–O106", "O110–Ru82"]}, "outcome": "One saddle was found on the path.", "values": [{"quantity": "barrier", "definition": "The energy of the saddle less that of the path's start.", "eV": {"r²SCAN+rVV10": 0.11, "rev-vdW-DF2": 0.06, "RPBE": 0.14}, "agreement": "The slab's 2 methods with dispersion span 0.05 eV, or 45% of r²SCAN+rVV10's value.", "zero_point_term_to_add_eV": {"r²SCAN+rVV10": -0.14}}, {"quantity": "saddle's energy from the gas", "definition": "The energy of the saddle less that of the reactants apart. It's negative where the saddle lies below the gas's level.", "eV": {"r²SCAN+rVV10": -1.59, "rev-vdW-DF2": -1.47, "RPBE": -0.54}, "zero_point_term_to_add_eV": {"r²SCAN+rVV10": -0.04}}, {"quantity": "reverse barrier", "definition": "The energy of the saddle less that of the path's end.", "eV": {"r²SCAN+rVV10": 0.29, "rev-vdW-DF2": 0.19, "RPBE": 0.22}, "agreement": "The slab's 2 methods with dispersion span 0.10 eV, or 34% of r²SCAN+rVV10's value.", "zero_point_term_to_add_eV": {"r²SCAN+rVV10": -0.1}}, {"quantity": "adsorption energy", "definition": "The energy of the path's start less that of the reactants apart. It's negative where the gas binds, before it reacts. Only places near the reacting sites were searched.", "eV": {"r²SCAN+rVV10": -1.69, "rev-vdW-DF2": -1.53, "RPBE": -0.68}, "zero_point_term_to_add_eV": {"r²SCAN+rVV10": 0.09}}, {"quantity": "reaction energy", "definition": "The energy of the path's end less that of the reactants apart. It's negative where the step releases energy. The product is the minimum in which this path ends, and may not be the lowest.", "eV": {"r²SCAN+rVV10": -1.88, "rev-vdW-DF2": -1.67, "RPBE": -0.76}, "zero_point_term_to_add_eV": {"r²SCAN+rVV10": 0.06}}], "rate_constants": {"about": "log₁₀ of rates in s⁻¹ over one saddle at one site, by harmonic transition-state theory. Each takes its method's energies, and r²SCAN+rVV10's quantum vibrations of the atoms that the zero-point terms cover, with those under 50 cm⁻¹ raised to that. The spread is that of the methods with dispersion. It isn't the whole error, since tunnelling, other paths, anharmonic motion and the other atoms' entropy are left out. None is given where a barrier is too low for the theory, or from a molecule that the method binds by under 3kT. They haven't been checked against measurements, and aren't rates of growth or etching.", "tables": [{"of": "Backwards from the path's end over the saddle.", "rates": [{"celsius": 100, "log10_per_second": {"r²SCAN+rVV10": 10.0, "rev-vdW-DF2": 11.4, "RPBE": 11.0}, "spread_in_decades": 1.4}, {"celsius": 200, "log10_per_second": {"r²SCAN+rVV10": 10.6, "rev-vdW-DF2": 11.7, "RPBE": 11.4}, "spread_in_decades": 1.1}, {"celsius": 300, "log10_per_second": {"r²SCAN+rVV10": 11.0, "rev-vdW-DF2": 11.9, "RPBE": 11.6}, "spread_in_decades": 0.9}, {"celsius": 400, "log10_per_second": {"r²SCAN+rVV10": 11.3, "rev-vdW-DF2": 12.0, "RPBE": 11.8}, "spread_in_decades": 0.7}]}]}, "notes": ["A separate search over sites and conformers found no product of this equation alone that lies more than 0.05 eV below this path's.", "In the potential, 4 of the 43 paths that were found reached the product with no saddle.", "In rev-vdW-DF2 the atoms' moments differ much from r²SCAN+rVV10's in the surface before the step, the path's start, the saddle and the path's end.", "In RPBE the atoms' moments differ much from r²SCAN+rVV10's in the surface before the step, the path's start, the saddle and the path's end."], "states": {"about": "All of these are r²SCAN+rVV10's, unless a key names another method. An atom's number is its place in the cell, and a bonded neighbour is any atom within about 1.3 times the sum of the covalent radii, which at a saddle can be a mere contact. Energies count from the surface before the step, with any arriving gas far away. An imaginary wavenumber is from DFT's curvature along a direction that the optimiser's model gave, so its size is a lower limit. Stiff vibrations are the harmonic ones above 1300 cm⁻¹, of the atoms around the reacting bonds alone. Atoms' moments are Hirshfeld's. Where a molecule has no bound empty level, its LUMO is a state of its box. A d band's centre is taken from 10 eV below the Fermi level to 5 eV above. The dipole is the whole cell's, and is positive where its positive end is on top.", "in_order": [{"state": "the surface before the step", "is": "a minimum", "bonded_neighbours_Å": {"Ru82": "O70 1.85, O94 1.97, O92 1.97, O99 1.97, O102 1.97", "O106": "Ru88 1.91, Ru86 1.91"}, "bader_charges_e": {"Ru82": 1.73, "O106": -0.82}, "moments_muB": {"cell": 10.12, "Ru82": -0.88, "O106": 0.41}, "work_function_eV": 5.67, "d_band_centres_from_the_fermi_level_eV": {"Ru82": -1.42}, "cell's_moment_by_method_muB": {"r²SCAN+rVV10": 10.1, "rev-vdW-DF2": 6.4, "RPBE": 7.6}, "dipole_e_Å": 0.07}, {"state": "the arriving gas", "is": "a molecule of CH₄O", "lengths_Å": {"H114–O110": 0.96}, "stiff_vibrations_per_cm": [1376, 1474, 1495, 1508, 2990, 3036, 3114, 3831], "bonded_neighbours_Å": {"O110": "H114 0.96, C109 1.42", "H114": "O110 0.96"}, "bader_charges_e": {"O110": -1.11, "H114": 0.56}, "homo_lumo_gap_eV": {"r²SCAN+rVV10": 6.43}}, {"state": "the path's start", "is": "a minimum", "energy_eV": -1.69, "lengths_Å": {"H114–O110": 0.99, "H114–O106": 1.78, "O110–Ru82": 2.14}, "stiff_vibrations_per_cm": [1440, 1455, 1478, 1500, 2986, 3091, 3146, 3159], "bonded_neighbours_Å": {"Ru82": "O70 1.89, O99 1.98, O94 1.98, O92 1.98, O102 1.98, O110 2.14", "O106": "Ru88 1.94, Ru86 1.95", "O110": "H114 0.99, C109 1.44, Ru82 2.14", "H114": "O110 0.99"}, "bader_charges_e": {"Ru82": 1.8, "O106": -0.91, "O110": -1.13, "H114": 0.64, "sum over the atoms from the gas": 0.12}, "moments_muB": {"cell": 10.01, "Ru82": -0.88, "O106": 0.33, "O110": -0.01, "H114": 0.0}, "work_function_eV": 5.18, "dipole_e_Å": 0.4}, {"state": "the saddle", "is": "a saddle", "energy_eV": -1.59, "lengths_Å": {"H114–O110": 1.19, "H114–O106": 1.26, "O110–Ru82": 2.06}, "imaginary_wavenumber_per_cm": 1009, "stiff_vibrations_per_cm": [1350, 1453, 1469, 1483, 1571, 2920, 3057, 3113], "bonded_neighbours_Å": {"Ru82": "O70 1.91, O94 1.98, O99 1.98, O102 1.98, O92 1.99, O110 2.06", "O106": "H114 1.26, Ru88 2.00, Ru86 2.00", "O110": "H114 1.19, C109 1.42, Ru82 2.06", "H114": "O110 1.19, O106 1.26"}, "bader_charges_e": {"Ru82": 1.84, "O106": -1.0, "O110": -1.1, "H114": 0.63, "sum over the atoms from the gas": 0.12}, "moments_muB": {"cell": 9.53, "Ru82": -0.97, "O106": 0.17, "O110": -0.02, "H114": 0.0}, "work_function_eV": 5.43, "dipole_e_Å": 0.24}, {"state": "the path's end", "is": "a minimum", "energy_eV": -1.88, "lengths_Å": {"H114–O110": 2.02, "H114–O106": 0.98, "O110–Ru82": 1.94}, "stiff_vibrations_per_cm": [1423, 1451, 1473, 2793, 3016, 3070, 3529], "bonded_neighbours_Å": {"Ru82": "O110 1.94, O70 1.96, O102 1.98, O99 1.99, O94 1.99, O92 1.99", "O106": "H114 0.98, Ru88 2.05, Ru86 2.06", "O110": "C109 1.40, Ru82 1.94", "H114": "O106 0.98"}, "bader_charges_e": {"Ru82": 1.89, "O106": -1.09, "O110": -1.03, "H114": 0.61, "sum over the atoms from the gas": 0.19}, "moments_muB": {"cell": 9.27, "Ru82": -1.05, "O106": 0.06, "O110": -0.15, "H114": 0.0}, "work_function_eV": 5.47, "dipole_e_Å": 0.21}]}, "structures": {"about": "Positions in Å of the reacting groups and the atoms that hold them, with the vacuum along +z. The slab is periodic in its plane, so two bonded atoms may be printed a cell apart. The minima and saddles are r²SCAN+rVV10's.", "the path's start": "O70 1.76 2.59 11.58; Ru82 1.79 2.64 13.47; Ru86 2.26 6.11 13.64; Ru88 4.85 4.36 13.65; O92 1.16 4.52 13.52; O94 3.77 2.75 13.53; O99 2.40 0.76 13.62; O102 -0.18 2.51 13.61; O106 3.50 5.15 14.80; C109 0.91 3.24 16.40; O110 2.06 2.97 15.57; H111 1.25 3.41 17.42; H112 0.39 4.14 16.04; H113 0.27 2.37 16.35; H114 2.63 3.78 15.52", "the saddle": "O70 1.75 2.58 11.59; Ru82 1.81 2.66 13.50; Ru86 2.26 6.12 13.62; Ru88 4.85 4.37 13.63; O92 1.17 4.54 13.46; O94 3.79 2.77 13.49; O99 2.41 0.78 13.64; O102 -0.17 2.53 13.64; O106 3.44 5.07 14.85; C109 1.02 3.43 16.31; O110 2.13 3.12 15.48; H111 1.39 3.71 17.30; H112 0.44 4.29 15.91; H113 0.37 2.56 16.38; H114 2.79 4.09 15.29", "the path's end": "O70 1.77 2.60 11.60; Ru82 1.79 2.64 13.56; Ru86 2.23 6.13 13.59; Ru88 4.87 4.34 13.60; O92 1.17 4.53 13.51; O94 3.77 2.76 13.56; O99 2.40 0.75 13.62; O102 -0.18 2.50 13.60; O106 3.51 5.18 14.89; C109 0.72 3.20 16.22; O110 1.86 2.86 15.48; H111 1.02 3.46 17.24; H112 0.21 4.09 15.80; H113 0.00 2.37 16.24; H114 3.06 4.48 15.41"}, "notes_on_the_results": {"doubts": ["This slab's lowest state is magnetic in r²SCAN+rVV10, and more weakly so in RPBE, which wasn't checked against a measurement."]}, "run_times": ["search for the step's paths with the learned potential PET-MAD and D3(BJ) (114 atoms): 1,464 s on 16 vCPUs (AMD EPYC).", "first guesses at the step's saddles with the learned potential PET-MAD and D3(BJ) (114 atoms): 417 s on 16 vCPUs (AMD EPYC).", "searches for saddles and their ends with a learned potential, and not DFT, 3 runs (114 atoms): 6 to 24 s each on one shared H100.", "turning groups about their bonds, with no energies: 2 s on 4 vCPUs (AMD EPYC).", "relaxations with a learned potential, and not DFT, 2 runs (114 atoms): 12 to 43 s each on one shared H100.", "checks of the proposed structures with the learned potential PET-MAD and D3(BJ), 2 runs (114 atoms): 16 to 132 s each on 8 vCPUs (AMD EPYC, Intel Xeon).", "r²SCAN+rVV10 relaxation in our DFT code, with the learned potential PET-MAD choosing the steps, 7 runs (108 to 114 atoms): 523 to 1,179 s each on 32 vCPUs (AMD EPYC, Intel Xeon).", "r²SCAN+rVV10 single point in our DFT code, with a search for lower electronic states, 10 runs (108 to 114 atoms): 344 to 1,349 s each on 32 vCPUs (AMD EPYC, Intel Xeon).", "r²SCAN+rVV10 relaxation of a molecule in our DFT code, with the learned potential PET-MAD choosing the steps (6 atoms): 16 s on 8 vCPUs (AMD EPYC).", "r²SCAN+rVV10 single point of a molecule in our DFT code, with a search for lower electronic states (6 atoms): 18 s on 8 vCPUs (AMD EPYC).", "r²SCAN+rVV10 search for saddles and their ends in our DFT code, with the learned potential PET-MAD choosing the steps (114 atoms): 6,621 s on 32 vCPUs (Intel Xeon).", "search for the lowest product with the learned potential PET-MAD and D3(BJ) (114 atoms): 474 s on 16 vCPUs (AMD EPYC).", "rev-vdW-DF2 single point of a molecule in our DFT code, with a search for lower electronic states (6 atoms): 13 s on 8 vCPUs (AMD EPYC).", "RPBE single point of a molecule in our DFT code, with a search for lower electronic states (6 atoms): 7 s on 8 vCPUs (AMD EPYC).", "rev-vdW-DF2 single point in our DFT code, with a search for lower electronic states (108 atoms): 316 s on 32 vCPUs (Intel Xeon).", "RPBE single point in our DFT code, with a search for lower electronic states (108 atoms): 253 s on 32 vCPUs (Intel Xeon).", "rev-vdW-DF2 single points on 3 structures in our DFT code, with a search for lower electronic states (114 atoms): 723 s on 32 vCPUs (AMD EPYC).", "RPBE single points on 3 structures in our DFT code, with a search for lower electronic states (114 atoms): 2,185 s on 32 vCPUs (Intel Xeon).", "r²SCAN+rVV10 force constants by finite differences in our DFT code, 4 runs (108 to 114 atoms): 2,143 to 5,427 s each on 32 vCPUs (AMD EPYC, Intel Xeon).", "r²SCAN+rVV10 force constants by finite differences in our DFT code (6 atoms): 66 s on 8 vCPUs (AMD EPYC)."]}